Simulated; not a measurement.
{"formula": "RbLiBeI4", "space_group": "P2_1/m", "property": "Bader charges", "method": {"name": "r²SCAN+rVV10, with Bader's analysis of the density", "program": "our DFT code", "known_error": "In our tests on over 100 crystals, our DFT code's and VASP's mean charges of an element differed by 0.01 e in the median, and by about 0.3 e at most, in perchlorates, where our DFT code's match a calculation with all the electrons."}, "notes": ["A Bader charge is not an oxidation state: in a salt it's usually smaller, and in an alloy it also counts how the atoms share the space.", "Our own script averages the atoms' charges, and gives any maximum of the density on a bond between two like atoms of a non-metal or metalloid to those atoms.", "The values leave out spin–orbit coupling.", "The remaining notes are on the crystal's structure and ground state.", "The gap of a halide in r²SCAN+rVV10 is typically 25 to 35% too narrow, by our tests.", "With spin–orbit coupling a gap in r²SCAN+rVV10 is usually too narrow, so it needn't be nearer the real one than the gap without."], "structure": {"cell": {"a": 6.747, "b": 8.037, "c": 9.644, "beta": 107.19}, "sites": [["Rb", "2e", 0.2425, 0.25, 0.0752], ["Li", "2e", 0.2855, 0.25, 0.6329], ["Be", "2e", 0.8145, 0.25, 0.6877], ["I", "2e", 0.5459, 0.25, 0.4599], ["I", "2e", 0.6462, 0.25, 0.8835], ["I", "4f", 0.0384, 0.0091, 0.7206]], "relaxed_in": "r²SCAN+rVV10", "starting_structure": "a calculated one from the Alexandria database"}, "values": {"mean_charges_e": {"Rb": 0.85, "Li": 0.9, "Be": 1.62, "I": -0.84}, "mean_basin_volumes_Å3": {"Rb": 30.4, "Li": 4.5, "Be": 2.7, "I": 52.9}}, "ground_state": {"method": "r²SCAN+rVV10", "program": "our DFT code", "energy_above_hull_meV_per_atom": 28, "magnetic_order": "none"}, "run_times": {"this_property": ["Our DFT code, r²SCAN+rVV10 single point with Bader charges (14 atoms, 72 k-points): 19 s on 16 vCPUs (Intel Xeon)."]}}